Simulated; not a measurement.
{"formula": "PdTeSe4", "space_group": "C2/m", "property": "band gap", "method": {"name": "HSE06, without phonons or spin–orbit coupling, but for the values that name the coupling", "program": "dft", "known_error": "In our tests HSE06 closed several narrow gaps, of up to 0.3 eV, and an optical one of 0.75 eV. A zero can also be false where the real crystal has a lower symmetry."}, "notes": ["The calculation keeps the crystal's symmetry, so it could miss a gap that needs orbitals or charges to order, or atoms to pair."], "structure": {"cell": {"a": 11.929, "b": 3.797, "c": 6.528, "beta": 101.03}, "sites": [["Pd", "2a", 0, 0, 0], ["Te", "2d", 0, 0.5, 0.5], ["Se", "4i", 0.1353, 0, 0.3508], ["Se", "4i", 0.376, 0, 0.0921]], "relaxed_in": "r²SCAN+rVV10", "starting_structure": "a calculated one from the Open Quantum Materials Database"}, "values": {"band_gap_eV": 0.0, "band_gap_with_spin_orbit_eV": 0.0}, "ground_state": {"method": "r²SCAN+rVV10", "program": "dft", "energy_above_hull_meV_per_atom": 66, "band_gap_eV": 0.0, "band_gap_with_spin_orbit_eV": 0.0, "magnetic_order": "none"}, "notes_on_the_results": {"notes": ["The valence and conduction bands overlap, by at least 0.04 eV.", "When HSE06 is made self-consistent with spin–orbit coupling, any gap is still under 0.05 eV.", "The remaining notes are on the crystal's structure and ground state.", "The crystal's relaxation began in space group P-1 with 6 atoms in the primitive cell, and ended within 0.03 Å of the higher symmetry of space group C2/m."]}, "run_times": {"this_property": ["HSE06 single point with band energies (6 atoms, 112 k-points, bands at 8 k-points): 21 s on 16 vCPUs (AMD EPYC).", "HSE06 single point (6 atoms, 112 k-points): 14 s on 16 vCPUs (AMD EPYC).", "HSE06+SOC single point with band energies (6 atoms, 112 k-points, bands at 2 k-points): 6.0 min on 16 vCPUs (Intel Xeon).", "Together these used 1.8 vCPU-hours."]}}